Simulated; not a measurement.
{"formula": "CaSO4", "space_group": "Cmcm", "property": "doping limits", "method": {"name": "r²SCAN supercells of the charged native defects, at one k-point, corrected for their size, and set against HSE06's band edges", "program": "VASP 6.6.1, with our DFT code for the band edges and the permittivity, and pydefect 0.10.1 for the correction", "known_error": "Where two crystals' limits differed by 0.75 eV or more, the one with the lower value had reached the higher measured carrier density in 26 of 26 p-type pairs, mostly against three oxides, and 36 of 47 n-type ones, and in wide gaps the limits can be too hopeful by 0.7 eV or more."}, "notes": ["The limits are from vacancies of Ca, S and O; the vacancy of a whole SO₄ ion; interstitial Ca, S and O; the antisites O on Ca, O on S, Ca on O and S on O. Net charges are in brackets, with any spin. With its electrons paired, each is taken at its usual charges, or, if it has none, at growing charges of both signs, up to one that is too great for it, and beyond 4 only as far as its ions' full charges lead. Unpaired electrons are tried where one of those states has a level for them. A listed state needn't be the defect's stable one anywhere in the gap, and at a high charge may include carriers that the host traps beside it. No molecular ion was calculated as an interstitial. The supercell has 72 atoms, and its images lie 9.9 Å apart. There, at one mean-value k-point, away from Γ, VASP relaxed 94 defect structures with PBEsol, and then, with r²SCAN, each defect's best at each charge that it held. A relaxation stops, often at its first step in the second functional, once it is predicted to gain under 4 meV more in the first or 8 meV in the second, and that gain is counted. One that runs out of steps may have up to 50 meV left. The size correction (after Kumagai and Oba) uses a static permittivity of 5.8 to 7.3 by axis.", "A limit is the Fermi level at which the first of these native defects costs nothing, and says nothing of whether a dopant dissolves or is shallow.", "The remaining notes are on the crystal's structure and ground state.", "The gap in r²SCAN is typically 20 to 30% too narrow, by our tests."], "caution": "Some of these results are doubtful; see the notes after them.", "structure": {"cell": {"a": 7.005, "b": 6.203, "c": 7.011}, "sites": [["Ca", "4c", 0, 0.1495, 0.25], ["S", "4c", 0, 0.6531, 0.25], ["O", "8f", 0, 0.2036, 0.5813], ["O", "8g", 0.1702, 0.512, 0.25]], "relaxed_in": "r²SCAN", "starting_structure": "a measured one from the Crystallography Open Database"}, "values": {"host_band_gap_eV": 8.09, "p_type_limit_above_valence_band_eV": 0.63, "n_type_limit_below_conduction_band_eV": 2.45, "growth_for_these_limits": "the best for each doping", "are_only_lower_bounds": true}, "ground_state": {"method": "r²SCAN", "program": "our DFT code", "energy_above_hull_meV_per_atom": 0, "magnetic_order": "none"}, "notes_on_the_results": {"notes": ["Aligned by the mean electrostatic potential, HSE06's valence-band top lies 0.83 eV below r²SCAN's, and its conduction-band bottom 0.36 eV above r²SCAN's, whose gap is 6.90 eV with the supercell's settings. The chemical potentials are bounded by the crystal's competing phases, calculated in our DFT code with r²SCAN at 0 K, and by O₂ at 1000 K and 1 bar, with free energies from CODATA and the NIST-JANAF tables. Any lower form of its own formula is ignored.", "p-type limit: 0.63 eV, counted from the valence-band top into the gap. With the Fermi level there, the O vacancy (2+) costs nothing. This is in the growth that favours p-type doping most, with chemical potentials, counted from the elements at 0 K, of −8.40 eV for Ca, −1.55 eV for S and −1.10 eV for O, in equilibrium with O₂ gas at 1000 K and 1 bar and solid CaS₂O₇ (structure by analogy).", "In that growth, with the Fermi level at the valence-band top, the formation energies, in the order in which the donors would pin it, are −1.26 eV for the O vacancy (2+), −0.46 eV for the SO₄ vacancy (2+), 1.34 eV for Ca on O (4+), 0.71 eV for interstitial Ca (2+), 1.70 eV for interstitial S (4+), 1.73 eV for interstitial S (3+, spin 1/2), 0.64 eV for the O vacancy (+, spin 1/2), 2.96 eV for S on O (4+), 2.24 eV for Ca on O (3+, spin 1/2), 2.25 eV for S on O (2+), 2.68 eV for Ca on O (2+), 3.20 eV for S on O (+, spin 1/2), 7.51 eV for O on S (2+), 4.34 eV for the SO₄ vacancy (+, spin 1/2), 6.44 eV for interstitial Ca (+, spin 1/2), 6.98 eV for O on S (+, spin 1/2) and 7.89 eV for Ca on O (+, spin 1/2). Where a defect costs more at a greater charge, by these energies it never takes that charge with the Fermi level in the gap. For a lower form of Ca on O (4+) there is only a rough estimate from PBEsol, by which it would pin the Fermi level later. Around the O vacancy (2+), one O atom nearby moves 1.1 Å towards the site, and then has 2 S at 1.65 to 1.72 Å, while one other O atom moves 0.7 Å towards the site.", "n-type limit: 2.45 eV, counted from the conduction-band bottom into the gap. With the Fermi level there, the Ca vacancy (2−) costs nothing. This is in the growth that favours n-type doping most, with chemical potentials, counted from the elements at 0 K, of −4.08 eV for Ca, −0.84 eV for S and −2.36 eV for O, in equilibrium with solid CaO from the Materials Project and solid CaS from the Materials Project.", "In that growth, with the Fermi level at the conduction-band bottom, the formation energies, in the order in which the acceptors would pin it, are −4.91 eV for the Ca vacancy (2−), −3.45 eV for interstitial O (2−), −3.54 eV for O on Ca (3−, spin 1/2), −2.23 eV for S on O (2−), −3.90 eV for S on O (4−), −5.12 eV for O on S (6−), −2.50 eV for S on O (3−, spin 1/2), −5.02 eV for O on S (7−, spin 1/2), −2.85 eV for O on Ca (4−), −3.19 eV for S on O (5−, spin 1/2), −2.06 eV for Ca on O (4−), −2.55 eV for O on S (5−, spin 1/2), −2.25 eV for Ca on O (5−, spin 1/2), −0.67 eV for O on S (4−), 0.02 eV for Ca on O (3−, spin 1/2), 0.55 eV for O on Ca (2−), 1.32 eV for O on S (3−, spin 1/2), 0.69 eV for S on O (−, spin 1/2), 0.87 eV for interstitial O (−, spin 1/2), 1.94 eV for Ca on O (2−), 1.27 eV for the Ca vacancy (−, spin 1/2), 4.51 eV for O on S (2−), 4.35 eV for Ca on O (−, spin 1/2), 4.92 eV for O on Ca (−, spin 1/2) and 8.42 eV for O on S (−, spin 1/2). Where a defect costs more at a greater charge, by these energies it never takes that charge with the Fermi level in the gap. For the S vacancy (6−), a lower form of O on S (4−), a lower form of O on S (6−), O on S (8−), a lower form of O on S (5−, spin 1/2) and a lower form of S on O (4−) there is only a rough estimate from PBEsol, by which each would pin the Fermi level later. Around the Ca vacancy (2−), its 8 nearest O (at first 2.35 to 2.55 Å away) move about 0.1 Å outwards.", "HSE06 often falls short in a gap this wide. DD-RSH-CAM, a hybrid whose exact exchange follows the crystal's screening in r²SCAN, puts the band edges 10.8 eV apart, by our DFT code and without spin–orbit coupling. In oxides that is often 0.5 eV or more too wide. With its edges in place of HSE06's, the same defects would give a p-type limit of 2.54 eV and an n-type limit of 3.28 eV. That can't be trusted across so large a difference, but the limits from HSE06 are probably too hopeful.", "Interstitial S (6+), interstitial S (5+), O on Ca (2+), O on Ca (+), O on S (4+), O on S (3+), S on O (6+), S on O (3+) and S on O (5+) are left out, since each doesn't hold that charge here, and takes electrons from the valence band or from distant atoms. Whether a defect holds a charge was tested only in PBEsol or r²SCAN, so a state that is left out might be held with the Fermi level between r²SCAN's band edge and HSE06's. The p-type limit lies beyond r²SCAN's own band edge, so such a state could pin the Fermi level sooner. One of the runs for O on Ca (4−) gave no usable energy, so a cheaper form may have been missed.", "A self-trapped hole in the perfect crystal, which isn't counted here, costs nothing with the Fermi level 0.80 eV above the valence-band top, so by this method it pins the Fermi level there first."]}, "run_times": {"this_property": ["Our DFT code, r²SCAN single point (12 atoms, 72 k-points): 7 s on 4 vCPUs (AMD EPYC).", "Our DFT code, HSE06 single point (12 atoms, 32 k-points): 12 s on 16 vCPUs (AMD EPYC).", "Our DFT code, r²SCAN single point with band energies (12 atoms, 108 k-points, bands at 4 k-points): 8 s on 4 vCPUs (AMD EPYC).", "Our DFT code, r²SCAN DFPT Γ-point phonons, permittivity and Born charges with their ground state (12 atoms, 72 k-points, further k-points of its own for the field's response): 16 s on 16 vCPUs (AMD EPYC).", "pydefect, finite-size charge corrections, 136 runs: 2 to 4 s each on 4 vCPUs, summing to 5.7 min.", "Our DFT code, r²SCAN DFPT permittivity and Born charges with their ground state (12 atoms, 72 k-points, further k-points of its own for the field's response): 7 s on 16 vCPUs (AMD EPYC).", "Our DFT code, RPA@r²SCAN dielectric matrix at one q-point with its ground state (12 atoms, 4 k-points, 635 empty bands, 150 eV screening cutoff): 12 s on 16 vCPUs (AMD EPYC).", "Our DFT code, DD-RSH-CAM single point (12 atoms, 32 k-points): 22 s on 16 vCPUs (AMD EPYC).", "Its runs, timed or not, include those on the perfect crystal, and any on an element, but not those behind its hull of competing phases."]}}